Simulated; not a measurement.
{"formula": "BaHfS3", "space_group": "Pnma", "property": "band gap under pressure", "method": {"name": "r²SCAN, from cells of slightly less and more volume with the shape and atoms relaxed, at 0 K", "program": "dft", "known_error": "In our tests of r²SCAN on nine mostly stiff crystals without moments, the gap's dE/d ln V was on average 1.0 eV from the measured one and its dE/dP 7 meV per GPa, though a soft crystal's error per GPa can be many times that."}, "notes": ["The slopes leave out spin–orbit coupling, which can change them.", "The remaining notes are on the crystal's structure and ground state.", "The gap in r²SCAN is typically 20 to 30% too narrow, by our tests.", "With spin–orbit coupling a gap in r²SCAN is usually too narrow, so it needn't be nearer the real one than the gap without."], "caution": "Some of these results are doubtful; see the notes after them.", "values": {"gap_slope_with_pressure_meV_per_GPa": null, "gap_slope_with_log_volume_eV": null, "least_direct_gap_slope_with_log_volume_eV": 1.83, "hydrostatic_bulk_modulus_GPa": 79.8}, "structure": {"cell": {"a": 7.059, "b": 9.96, "c": 7.012}, "sites": [["Ba", "4c", 0.0412, 0.25, 0.4917], ["Hf", "4a", 0, 0, 0], ["S", "4c", 0.4961, 0.25, 0.5591], ["S", "8d", 0.2144, 0.5308, 0.7147]], "relaxed_in": "r²SCAN", "starting_structure": "a calculated one from the Materials Project"}, "ground_state": {"method": "r²SCAN", "program": "dft", "energy_above_hull_meV_per_atom": 0, "band_gap_eV": 1.57, "band_gap_with_spin_orbit_eV": 1.47, "magnetic_order": "none"}, "notes_on_the_results": {"notes": ["With 2% less and more volume (steps of 0.02 in ln V), and the shape and atoms relaxed, the pressure changes by +1.66 and −1.53 GPa, which is a bulk modulus of 79.8 GPa. Each 1% of volume changes a by 0.36%, b by 0.30% and c by 0.33%.", "The r²SCAN gap changes by −39 meV when squeezed and by +27 meV when stretched. Those make no single slope, as the top of the valence bands moves to another k-point when stretched. The squeezed side alone gives a dE/d ln V of 1.93 eV and the stretched side 1.36, and neither counts as a result.", "The least direct gap changes by −39 meV when squeezed and by +34 meV when stretched, so its dE/d ln V is 1.83 eV and its dE/dP is −22.9 meV per GPa.", "The remaining notes are on the crystal's structure and ground state.", "Learned potentials relaxed some other structures of this formula and put them higher, and DFT didn't calculate them, so one may still be lower."]}, "run_times": {"this_property": ["r²SCAN relaxation in a fixed cell, 8 runs (20 atoms, 90 k-points): from 13 s (1 step) to 38 s (2 steps) on 16 vCPUs, summing to 3.0 min.", "r²SCAN single point with band energies, 3 runs (20 atoms, 24 k-points, bands at 33 k-points): 11 to 15 s each on 16 vCPUs (AMD EPYC), summing to 38 s.", "Together these used 58 vCPU-minutes."]}}